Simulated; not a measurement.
{"formula": "V15WFe4", "space_group": "P4/mmm", "property": "relaxed structure and formation energy", "method": {"name": "r²SCAN", "program": "dft", "known_error": "On magnetic metals in our tests, it missed measured formation enthalpies by 0.08 eV per atom and volumes by 2% on average. Its competing phases and elements may have used any of our builds. Put on one zero, their energies agreed within 0.13 meV per atom in nine of ten, but about one magnetic run in fifty ended in another state."}, "notes": ["A learned potential took the relaxation's first steps, and DFT finished it. No distortion of lower symmetry was looked for, except any that an order of spins or orbitals brings, so the crystal may be unstable against one.", "The values with spin–orbit coupling rest on a further run, with no atom moved and the spins started along c. All the others leave it out.", "The hull is built from a list of measured and predicted phases of these elements, in the same method. Most of those were relaxed by a learned potential and then loosely by DFT, which in a few left the potential's cell as it was.", "In our tests the cohesive energies of 22 transition metals missed by 0.4 eV per atom on average, and a compound carries its elements' errors in proportion.", "The states at the Fermi level are averaged over about 0.1 eV.", "A label such as V1 counts that element's sites, in the structure's order.", "The formation energy is relative to bcc V, bcc W and ferromagnetic bcc Fe.", "Our list of phases has no other structure of this formula, so none was compared.", "r²SCAN puts the magnetic metals Cr, Fe and Co too low in energy beside many of their compounds, so one that has been made can seem unstable, most of all where that element is among its competing phases. In our tests, the formation energies of CoSb, Co₂P, Zr₂Co, HfCo₂, FeGe, FeSi and Cr₃Si lay about 0.1 to 0.2 eV per atom above measured ones, but those of Pt's alloys with Cr or Fe (CrPt₃, FePt, FePt₃ and Fe₃Pt) lay about as far below.", "r²SCAN can give a metal moments that are too large, or that the real one lacks, and can choose the wrong order."], "structure": {"cell": {"a": 4.174, "c": 14.848}, "sites": [["V", "1a", 0, 0, 0], ["V", "2e", 0, 0.5, 0.5], ["V", "2g", 0, 0, 0.2028], ["V", "2g", 0, 0, 0.4013], ["V", "4i", 0, 0.5, 0.1044], ["V", "4i", 0, 0.5, 0.3017], ["W", "1c", 0.5, 0.5, 0], ["Fe", "2h", 0.5, 0.5, 0.2027], ["Fe", "2h", 0.5, 0.5, 0.4005]], "relaxed_in": "r²SCAN", "before_relaxation": {"source": "a calculated one from the Alexandria database", "space_group": "P4/mmm", "cell": {"a": 4.161, "c": 14.718}, "sites": [["V", "1a", 0, 0, 0], ["V", "2e", 0, 0.5, 0.5], ["V", "2g", 0, 0, 0.2046], ["V", "2g", 0, 0, 0.402], ["V", "4i", 0, 0.5, 0.1056], ["V", "4i", 0, 0.5, 0.3031], ["W", "1c", 0.5, 0.5, 0], ["Fe", "2h", 0.5, 0.5, 0.2052], ["Fe", "2h", 0.5, 0.5, 0.4015]]}}, "values": {"formation_energy_eV_per_atom": -0.053, "energy_above_hull_meV_per_atom": 25, "cohesive_energy_eV_per_atom": 4.89, "band_gap_eV": 0.0, "states_at_fermi_level_per_eV_per_atom": 0.91, "unenhanced_sommerfeld_coefficient_mJ_per_K2_per_mol_of_atoms": 2.15, "density_g_per_cm3": 7.52, "volume_Å3_per_atom": 12.93, "magnetic_order": "ferrimagnetic", "kind_of_order_is_decided_in_this_method": true, "net_moment_μB_per_formula_unit": 0.97, "formation_energy_with_spin_orbit_eV_per_atom": -0.052, "band_gap_with_spin_orbit_eV": 0.0, "states_at_fermi_level_with_spin_orbit_per_eV_per_atom": 0.89, "dimensions_of_bonding": 3, "is_polar": false, "nearest_neighbours_Å": {"V–Fe": 2.55, "V–V": 2.55, "V–W": 2.6}, "neighbours": {"V1": "10 V (8 at 2.60 and 2 at 3.01 Å) and 4 W at 2.95 Å", "V2 and V6": "10 V (4 at 2.55 to 2.56 and 6 at 2.93 to 2.95 Å) and 4 Fe at 2.55 to 2.56 Å", "V3 and V4": "10 V (8 at 2.55 to 2.56 and 2 at 2.93 to 3.01 Å) and 4 Fe at 2.95 Å", "V5": "2 Fe at 2.55 Å, 10 V (4 at 2.55 to 2.60 and 6 at 2.93 to 3.10 Å) and 2 W at 2.60 Å", "W": "12 V (8 at 2.60 and 4 at 2.95 Å) and 2 Fe at 3.01 Å", "Fe1": "12 V (8 at 2.55 and 4 at 2.95 Å), 1 Fe at 2.94 Å and 1 W at 3.01 Å", "Fe2": "12 V (4 at 2.55, 4 at 2.56 and 4 at 2.95 Å) and 2 Fe at 2.94 and 2.95 Å"}, "lowest_mixture_of_other_formulas": [{"formula": "V3Fe", "space_group": "P4/mmm", "share_of_atoms": 0.8, "formation_energy_eV_per_atom": -0.085, "structure_is_by_analogy": true}, {"formula": "V2W", "space_group": "P-3m1", "share_of_atoms": 0.129, "formation_energy_eV_per_atom": -0.06, "structure_is_from": "Alexandria"}, {"formula": "V9W", "space_group": "P2_1/m", "share_of_atoms": 0.071, "formation_energy_eV_per_atom": -0.027, "structure_is_by_analogy": true}], "energy_above_that_mixture_meV_per_atom": 25}, "run_times": {"relaxation_and_ground_state": ["The learned potential PET-OMat, first guess at the structure, which DFT may not use (20 atoms): 9 s on 4 vCPUs (AMD EPYC).", "r²SCAN single point (20 atoms, 32 k-points, spin-polarised): 1.8 min on 4 vCPUs (Intel Xeon).", "r²SCAN single point, 3 runs (spin-polarised, light settings): from 4.0 min (20 atoms, 196 k-points) to 9.6 min (20 atoms, 243 k-points) on 16 vCPUs (Intel Xeon), summing to 21 min.", "r²SCAN relaxation, 4 runs: from 16 s (20 atoms, 243 k-points, 6 steps) to 6.9 min (40 atoms, 100 k-points, spin-polarised, 8 steps) on 16 vCPUs (Intel Xeon), summing to 11 min.", "r²SCAN single point (20 atoms, 196 k-points, light settings): 27 s on 4 vCPUs (Intel Xeon).", "r²SCAN single point, 86 runs: from 11 s (20 atoms, 196 k-points, spin-polarised, light settings) to 3.8 min (40 atoms, 100 k-points, spin-polarised, light settings) on 16 vCPUs, summing to 69 min.", "r²SCAN relaxation (40 atoms, 100 k-points, spin-polarised, 6 steps): 27 min on 16 vCPUs (Intel Xeon).", "r²SCAN single point with band energies (20 atoms, 768 k-points, bands at 103 k-points, spin-polarised): 2.5 min on 16 vCPUs (Intel Xeon).", "r²SCAN single point with density of states (20 atoms, 98 k-points, 784-point k-mesh for the density of states, spin-polarised): 27 s on 16 vCPUs (Intel Xeon).", "r²SCAN+SOC single point with density of states (20 atoms, 98 k-points, 784-point k-mesh for the density of states): 3.4 min on 16 vCPUs (Intel Xeon).", "Together these used 36 vCPU-hours."]}}